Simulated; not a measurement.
{"material": "amorphous Hf₅₃Zr₄₇ oxide", "family": "amorphous high-κ oxides", "design": {"base": "Zr", "second": "Hf", "second_percent": 53, "third": null, "third_percent": 0, "fourth": null, "fourth_percent": 0, "nitrogen": 0}, "nominal_atomic_percent": {"Hf": 17.67, "O": 66.67, "Zr": 15.67}, "method": "The learned potential PET-MAD-S 1.6 cooled 6 melts of about 102 atoms (starting temperature 4100 to 4500 K) at 91 to 280 K/ps, with its pressure corrected to DFT's, to 45% of their starting temperature, and then to 300 K in a few ps. r²SCAN+rVV10 then relaxed each glass's atoms and volume at 0 K. Springs kept the hot anions from pairing. So fast a quench leaves more disorder than a real glass has, and the composition may really crystallise or unmix. VASP then calculated the cells in r²SCAN+rVV10 at one k-point, without spin. A cell counts as relaxed if no force is over 0.15 eV/Å. A learned potential proposes how the ions follow a strain or a field, and directions in which it slides are pinned. That can leave one cell's modulus a fifth too high. The moduli are Voigt's averages, an upper bound. Neighbours are counted within 1.32 times the cation's usual distance to its three nearest anions, and their means are over the cations. The mean bond length averages each kind of bond's median. The formation energy is from the elements' crystals and molecules, whose runs had their own cutoff and k-meshes, with no correction. The electrons' responses are plain r²SCAN's. The spectrum is of independent electrons on a finer mesh, with the empty bands raised by HSE06's shift. Tauc's line is fitted where α is 30,000 to 200,000 per cm, and no gap is given where it ends well below the cells' lowest transitions. The index is at 633 nm, from ε∞ in a finite field, with that spectrum's dispersion.", "check_against_measurements": {"summary": "Against measurements on dense films and bulk glasses of oxides and oxynitrides, this method's mean error, and its root-mean-square error in a change, were: density 1% low and 5% (45 cases); Young's modulus 18% low and 21% (29 cases); index 1% high and 3% (34 cases); dielectric constant κ 3% low and 37% (76 cases); Tauc gap 13% low and 23% (31 cases, and 1 with no value). Over amorphous materials of all sorts, they were 1% high and 2% for 50 bond lengths, and 1% high and 13% for 53 coordination numbers. No formation energy or thermal conductivity was compared.", "properties": {"density": {"bar": "met", "least_change_taken_as_resolved": "12%"}, "Young's modulus": {"bar": "missed, with an error in a change of 21% (23% among films), against a bar of 11% and 64% for predicting no change", "least_change_taken_as_resolved": "26%"}, "refractive index": {"bar": "missed, with an error in a change of 4.1% among films, against a bar of 3.5% and 19% for predicting no change", "least_change_taken_as_resolved": "7%"}, "dielectric constant κ": {"bar": "missed, with an error in a change of 37% (45% among films), against a bar of 15% and 90% for predicting no change", "least_change_taken_as_resolved": "57%"}, "Tauc gap": {"bar": "missed, with an error in a change of 23%, against a bar of 9% and 39% for predicting no change", "least_change_taken_as_resolved": "26%"}, "mean bond length": {"bar": "missed, with an error in a change of 2.7% among films, against a bar of 2% and 22% for predicting no change", "least_change_taken_as_resolved": "4%"}, "mean coordination number": {"bar": "missed, with an error in a change of 13% (15% among films), against a bar of 10% and 69% for predicting no change", "least_change_taken_as_resolved": "17%"}}}, "known_limit": "In the comparison with measurements, five of nine films with much La or Zr had a calculated κ of 1.6 to 1.8 times the measured one, though two of LaLuO₃ had a third too little. So a rise in κ that comes from adding either may not be real.", "density_g_per_cm3": {"mean": 7.594, "standard_error": 0.039, "cells": 6}, "youngs_modulus_gpa": {"mean": 143.501, "standard_error": 2.379, "cells": 6}, "refractive_index": {"mean": 2.145, "standard_error": 0.004, "cells": 4}, "static_dielectric_constant": {"mean": 21.931, "standard_error": 0.295, "cells": 4}, "tauc_gap_ev": {"mean": 5.161, "standard_error": 0.021, "cells": 4}, "mean_coordination": {"mean": 6.466, "standard_error": 0.034, "cells": 6}, "mean_bond_length_angstrom": {"mean": 2.113, "standard_error": 0.002, "cells": 6}, "formation_energy_ev_per_atom": {"mean": -3.696, "standard_error": 0.004, "cells": 6}, "reuss_lower_bound_on_youngs_modulus_gpa": 135.816, "neighbours": {"Hf": {"O": {"number": 6.426, "median_distance_angstrom": 2.099}}, "O": {"Hf": {"number": 1.701, "median_distance_angstrom": 2.099}, "Zr": {"number": 1.532, "median_distance_angstrom": 2.129}}, "Zr": {"O": {"number": 6.51, "median_distance_angstrom": 2.129}}}, "spectrum": {"note": "Near and below the gap it includes the defect states that so fast a quench leaves.", "photon_energy_ev": [4.2, 4.7, 5.2, 5.7, 6.2, 6.7, 7.2, 7.7, 8.2], "epsilon_2": [0.0, 0.0, 0.035, 0.418, 1.421, 2.989, 4.413, 5.364, 5.705]}, "notes_on_the_results": {"remarks": ["1 of the 6 melts showed Bragg peaks at first, and ended amorphous only when cooled again, faster.", "HSE06's highest filled and lowest empty levels at Γ, which may be a defect's, lie 4.86, 5.27, 4.94, 5.10 eV apart in the cells. It puts the six levels on each side of the gap 1.13 eV further apart, on average, than r²SCAN does.", "Tauc's line is fitted to the cells' mean r²SCAN spectrum of independent electrons, raised by that much, where α is 30,000 to 200,000 cm⁻¹. α first reaches 10,000 cm⁻¹ at 5.35 eV and 100,000 cm⁻¹ at 6.00 eV.", "The cells' own indices are 2.135, 2.144, 2.147, 2.152, and those cells' mean density is 7.616 g/cm³."]}, "run_times": ["melt and quench on the learned potential PET-MAD-S 1.6 (with VASP's single points, to correct its pressure), 4 runs (102 atoms): 6,492 to 8,487 s each on 4 vCPUs (AMD EPYC, Intel Xeon).", "r²SCAN+rVV10 relaxation in VASP, 6 runs (102 atoms): 265 to 737 s each on 16 vCPUs (AMD EPYC, Intel Xeon).", "r²SCAN response to a field in VASP, 4 runs (102 atoms): 1,062 to 2,627 s each on 16 vCPUs (AMD EPYC, Intel Xeon).", "r²SCAN+rVV10 force constants in VASP, 4 runs (102 atoms): 461 to 598 s each on 16 vCPUs (Intel Xeon).", "r²SCAN+rVV10 elastic constants in VASP, 6 runs (102 atoms): 840 to 8,031 s each on 16 vCPUs (AMD EPYC, Intel Xeon).", "HSE06 levels in VASP, 4 runs (102 atoms): 199 to 221 s each on 16 vCPUs (AMD EPYC).", "r²SCAN optical spectrum in VASP, 4 runs (102 atoms): 927 to 1,144 s each on 16 vCPUs (AMD EPYC).", "melt and quench on the learned potential PET-MAD-S 1.6, 2 runs (102 atoms): 3,666 to 9,513 s each on 4 vCPUs (AMD EPYC, Intel Xeon)."]}